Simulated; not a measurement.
{"formula": "CoIrGaAl", "space_group": "F-43m", "property": "Mössbauer parameters", "of": {"nucleus": "193Ir"}, "method": {"name": "r²SCAN", "program": "dft", "known_error": "These runs use the DFT code's usual PAW data, as the ground state did."}, "notes": ["The hyperfine field rests on the calculated magnetic order, leaves out its orbital and dipolar parts, which can be as large, and isn't given as a value. It has hardly been tested at this nucleus, and may be several times off.", "Spin–orbit coupling is left out, which can move the gradients at and beside Ir. In our tests it moved some heavy elements' by next to nothing, and Bi's in Bi₂Se₃ by over half.", "The gradients are those of the magnetic state, whose order, uneven filling of the orbitals or slight distortion can give a site a gradient or an asymmetry that the structure's symmetry forbids.", "The remaining notes are on the crystal's structure and ground state.", "r²SCAN puts the magnetic metals Cr, Fe and Co too low in energy beside many of their compounds, so one that has been made can seem unstable, most of all where that element is among its competing phases.", "r²SCAN can give a metal moments that are too large, or that the real one lacks, and can choose the wrong order."], "structure": {"cell": {"a": 5.897}, "sites": [["Co", "4a", 0, 0, 0], ["Ir", "4b", 0.5, 0.5, 0.5], ["Ga", "4c", 0.25, 0.25, 0.25], ["Al", "4d", 0.75, 0.75, 0.75]], "relaxed_in": "r²SCAN", "starting_structure": "a calculated one from the Alexandria database"}, "values": {"sites": {"Ir": {"isomer_shift_mm_per_s": 0.12, "quadrupole_splitting_mm_per_s": 0.12, "Vzz_1e21_V_per_m2": 0.79, "asymmetry": 0, "Vzz_axis": "along ⟨100⟩", "contact_hyperfine_field_T": null}}}, "ground_state": {"method": "r²SCAN", "program": "dft", "energy_above_hull_meV_per_atom": 37, "magnetic_order": "antiferromagnetic"}, "notes_on_the_results": {"notes": ["The parameters are for atoms at rest. Velocities are for the γ ray of 73 keV. The splitting has the sign of eQVzz, for the ground level's tabulated quadrupole moment Q of +751 mb (Stone, IAEA, INDC(NDS)-0833, 2021).", "At Ir, a coarser mesh of k-points changes the quadrupole splitting by 0.02 mm/s.", "At Ir the calculation gives a contact hyperfine field of size 12.0 T.", "By Löwdin's projections in the DFT code, Ir's d orbitals hold 8.23 electrons, and dxy + dx²−y² − (dxz + dyz)/2 − dz² is −0.01, with z along the axis of Vzz. These counts move charge from anions to cations, so they compare only between sites with like neighbours, and to about 0.03 electron. A positive imbalance makes Vzz more positive, but uneven p orbitals, which aren't counted, often outweigh it.", "The isomer shift is against Ir metal, from the density at the nucleus by a straight line that is fitted to the measured shifts of 7 sites. So few sites make the known error itself unsure, and five of them are complex ions, which we calculated in salts of our own choice.", "The structure's symmetry would allow no gradient at Ir, but the magnetic order, or a distortion too slight to be shown, breaks that symmetry."]}, "run_times": {"this_property": ["r²SCAN single point with electric field gradients (8 atoms, 3,872 k-points, spin-polarised): 1.9 min on 16 vCPUs (Intel Xeon).", "r²SCAN single point with electric field gradients on a coarser k-mesh as a check (8 atoms, 1,792 k-points, spin-polarised): 1.9 min on 4 vCPUs (Intel Xeon).", "r²SCAN single point (8 atoms, 2,048 k-points, spin-polarised): 96 s on 16 vCPUs (Intel Xeon).", "Together these used 63 vCPU-minutes."]}}